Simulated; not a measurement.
{"formula": "TeI", "space_group": "C2/m", "property": "band gap under pressure", "method": {"name": "r²SCAN+rVV10, from cells of slightly less and more volume with the shape and atoms relaxed, at 0 K", "program": "dft", "known_error": "In our tests of r²SCAN on nine mostly stiff crystals without moments, the gap's dE/d ln V was on average 1.0 eV from the measured one and its dE/dP 7 meV per GPa, though a soft crystal's error per GPa can be many times that."}, "notes": ["Its molecules, chains or layers are only weakly bound to one another, so the modulus, and any slope per GPa, is rough.", "The slopes leave out spin–orbit coupling, which can change them.", "The remaining notes are on the crystal's structure and ground state.", "With spin–orbit coupling a gap in r²SCAN+rVV10 is usually too narrow, so it needn't be nearer the real one than the gap without."], "caution": "Some of these results are doubtful; see the notes after them.", "structure": {"cell": {"a": 15.622, "b": 4.199, "c": 12.144, "beta": 128.93}, "sites": [["Te", "4i", 0.0813, 0, 0.3433], ["Te", "4i", 0.302, 0, 0.6833], ["I", "4i", 0.1049, 0, 0.9403], ["I", "4i", 0.3431, 0, 0.3122]], "relaxed_in": "r²SCAN+rVV10", "starting_structure": "a measured one from the Crystallography Open Database"}, "values": {"gap_slope_with_pressure_meV_per_GPa": -62.3, "gap_slope_with_log_volume_eV": 0.9, "least_direct_gap_slope_with_log_volume_eV": -0.41, "hydrostatic_bulk_modulus_GPa": 14.4}, "ground_state": {"method": "r²SCAN+rVV10", "program": "dft", "energy_above_hull_meV_per_atom": 0, "band_gap_eV": 0.91, "band_gap_with_spin_orbit_eV": 0.75, "magnetic_order": "none"}, "notes_on_the_results": {"notes": ["With 2% less and more volume (steps of 0.02 in ln V), and the shape and atoms relaxed, the pressure changes by +0.31 and −0.27 GPa, which is a bulk modulus of 14.4 GPa. Each 1% of volume changes a by 0.43%, b by 0.16% and c by 0.57%, and the angles too.", "The r²SCAN+rVV10 gap changes by −19 meV when squeezed and by +17 meV when stretched, so dE/d ln V is 0.90 eV and dE/dP is −62.3 meV per GPa.", "The least direct gap changes by +9 meV when squeezed and by −7 meV when stretched, so its dE/d ln V is −0.41 eV and its dE/dP is 28.7 meV per GPa.", "A slope of under 1 eV in the volume is within the method's error, so even its sign is unsure.", "The remaining notes are on the crystal's structure and ground state.", "At its size, the gap in r²SCAN+rVV10 is typically 20 to 40% too narrow, by our tests, and can be under half the real one."]}, "run_times": {"this_property": ["r²SCAN+rVV10 relaxation in a fixed cell, 9 runs (8 atoms, 120 k-points): from 8 s (1 step) to 28 s (7 steps) on 16 vCPUs (AMD EPYC), summing to 2.5 min.", "r²SCAN+rVV10 single point with band energies, 3 runs (8 atoms, bands at 61 k-points): from 6 s (81 k-points) to 11 s (80 k-points) on 16 vCPUs (AMD EPYC), summing to 27 s.", "Together these used 48 vCPU-minutes."]}}